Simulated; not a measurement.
{"material": "amorphous SiO₂/largely crystalline HfO₂ with an oxide layer of 75% Nb and 25% Y", "family": "dipole layers between amorphous silica and largely crystalline hafnia", "design": {"dopant": "Y", "codopant": "Nb", "share": 75}, "added_cations_1e14_per_cm2": {"Nb": 5.44, "Y": 1.81}, "method": "Learned potentials made this structure. NEP89 quenched the two films, and PET-MAD relaxed them, and then, with every mass set to 25 u, melted the middle of the stack at 5000 K, held it at 3200 K for 4.5 ps, cooled it to 1400 K in 9 ps and then to 100 K, and relaxed it. r²SCAN at 500 eV (PAW, Γ point, dipole correction) then relaxed it for up to 12 steps, towards 0.12 eV/Å. Atoms tagged 0 stayed where the potentials put them, and those tagged 2 moved as one body. The undoped stacks' and crystalline oxides' values were calculated beforehand in the DFT code, with the same PAW files. A threshold shift is the vacuum step of a blank, which is the same stack with a layer of HfO₂, less this stack's.", "check_against_measurements": "This method missed its check: for six elements, differences between mean shifts were 0.32 V off, where 0.25 was allowed and predicting no change gives 0.44. That supports a large change's direction, and not its size. The other quantities are unchecked. No measured shift was compared for Nb. Measured with Y alone, in other stacks: −0.14 V for 0.1 nm of its oxide, and −0.22 V for 0.7 nm (Zheng et al., IEEE Transactions on Electron Devices, 2022).", "limits": "There is no silicon channel, gate metal or fixed charge, and the layer was put at the interface by hand. The potentials have no explicit long-range electrostatics. PET-MAD's energies favour large dipoles more than r²SCAN's do, so it probably exaggerates differences between layers. The slab's free faces can set its gap. The melt's height is fixed by an assumed volume for each oxide, which the added thickness mostly repeats.", "note": "This is one small glass. Its step scatters from glass to glass by 0.6 to 1.2 V, depending on the layer, so only the mean of many is a prediction. A state's shares are as the DFT code divides it among the atoms, and another division would give other shares.", "zero_of_the_shifts": "The blank only adds HfO₂ to HfO₂, which should shift nothing, yet its vacuum step lies 0.26 ± 0.05 V from that of the stack with no layer, for an unknown cause. So the zero of these shifts is unsure by about that much, and those from the blank were mostly more negative than the measured ones. This layer's mean shift is negative from the blank and positive from the stack with no layer, so the calculation doesn't show which way it moves a threshold.", "threshold_shift_of_all_cells_V": {"mean": -0.268, "standard_error": 0.062, "cells": 126, "mean_from_the_stack_with_no_layer": 0.007}, "r2SCAN": {"vacuum_step_hafnia_less_silica_eV": -1.274, "slab_gap_eV": 2.974, "highest_filled_state_shares": {"Si": 0.0, "O": 0.96, "Hf": 0.04, "Nb": 0.0, "Y": 0.0}, "lowest_empty_state_shares": {"Si": 0.01, "O": 0.31, "Hf": 0.01, "Nb": 0.67, "Y": 0.0}, "threshold_shift_V": -0.658, "largest_force_left_eV_per_angstrom": 0.228, "dopants": {"Nb": {"effective_coordination_number": 4.47, "oxygen_bond_angstrom": 1.892, "share_of_its_oxygens_on_Si": 0.14, "share_of_its_oxygens_on_Hf": 0.55}, "Y": {"effective_coordination_number": 4.78, "oxygen_bond_angstrom": 2.254, "share_of_its_oxygens_on_Si": 0.3, "share_of_its_oxygens_on_Hf": 0.6}}, "Si_O_Si_bridges": 45, "oxygens_on_one_Si": 6, "O_O_bonds": 0}, "structure_from_the_learned_potentials": {"cell_angstrom": [10.5, 10.5, 30.0], "elements": "Si O O O O Si Si O O O Si O Si O O Si Si O Si Si O O O O O O O Si O O Si O O O O O O O Si O Si Si O O Si O Si O O O O Si O O O O Si O O O Si O O Si O O Si O O Si Si Si O Hf Hf O O O O O O O O Hf O Hf O O O O O Hf O Hf O Hf O O O O O Hf Hf O O Hf Hf O O O O O Hf Hf O O O O Hf Hf O O O O Hf Hf O O O O Hf Hf O O Hf Hf O Hf Hf O O O Hf O O O O O O Nb Nb Y O O O Nb Nb O O Nb Y O O O O O O Nb O O", "tags": "00000101101101110010101010110010110000110110010101101101111000011010010022122212111111222121212112212111221211122211112212211211122222211221221111111111111111111111111111", "positions_angstrom": [[2.89, 8.423, 5.964], [7.888, 6.806, 6.312], [8.286, 2.009, 7.291], [9.665, 8.575, 5.816], [4.387, 8.602, 5.389], [8.039, 9.924, 13.522], [6.776, 9.222, 8.846], [4.084, 3.149, 10.158], [8.289, 3.365, 13.541], [8.072, 8.752, 7.982], [0.316, 10.024, 12.644], [10.365, 6.295, 10.969], [1.938, 3.24, 7.031], [7.405, 10.434, 9.699], [6.037, 7.439, 12.434], [8.983, 5.779, 10.175], [1.843, 8.073, 8.505], [3.144, 2.26, 6.552], [7.637, 7.179, 12.28], [1.388, 6.0, 6.506], [6.322, 2.011, 10.661], [4.971, 0.527, 5.799], [1.61, 0.33, 13.228], [1.742, 9.541, 5.607], [8.002, 5.848, 13.077], [8.966, 5.626, 8.501], [7.956, 6.951, 10.683], [7.651, 4.381, 12.407], [0.643, 9.047, 7.964], [0.4, 2.81, 6.727], [10.469, 1.343, 10.382], [2.182, 4.626, 6.268], [0.502, 8.437, 12.616], [8.482, 4.43, 10.955], [7.006, 9.18, 5.554], [5.868, 2.868, 6.243], [1.496, 6.551, 8.038], [10.315, 5.756, 6.208], [2.911, 7.624, 11.222], [5.978, 8.318, 9.889], [8.16, 8.385, 6.388], [7.535, 0.986, 10.924], [7.275, 0.269, 12.345], [10.125, 0.452, 6.336], [8.85, 5.644, 6.877], [8.976, 1.749, 10.916], [0.329, 9.528, 6.426], [1.96, 8.178, 10.08], [4.987, 1.571, 8.303], [9.582, 0.005, 13.588], [0.191, 10.401, 11.075], [9.874, 1.693, 7.308], [1.327, 2.189, 10.73], [3.93, 8.833, 11.656], [2.157, 7.042, 5.529], [4.178, 6.63, 10.776], [5.191, 7.898, 11.173], [2.19, 6.729, 12.332], [8.357, 8.452, 12.875], [5.635, 9.435, 7.719], [4.702, 1.822, 6.71], [6.578, 3.609, 8.605], [3.113, 8.473, 7.581], [0.532, 6.836, 12.36], [7.224, 9.839, 14.87], [1.97, 3.516, 8.616], [2.381, 3.335, 10.15], [10.328, 1.296, 8.793], [8.047, 4.34, 6.413], [5.488, 2.638, 9.441], [7.188, 3.207, 7.135], [5.518, 9.542, 6.106], [3.514, 2.079, 22.784], [0.013, 0.609, 24.177], [1.663, 7.184, 19.296], [7.009, 2.078, 22.788], [5.258, 4.566, 24.553], [5.264, 7.007, 24.604], [1.988, 5.794, 20.695], [5.265, 9.816, 24.55], [5.589, 3.535, 17.319], [0.063, 6.141, 13.728], [8.756, 8.786, 20.992], [1.68, 1.97, 19.373], [8.794, 0.746, 20.413], [0.119, 4.605, 20.44], [0.01, 4.606, 22.596], [0.008, 7.33, 22.791], [0.019, 9.858, 22.592], [1.29, 10.271, 16.28], [1.766, 9.813, 24.547], [3.473, 9.88, 20.443], [3.511, 4.607, 22.598], [3.579, 4.605, 20.339], [0.011, 2.081, 22.79], [6.918, 4.533, 20.428], [6.864, 8.616, 18.971], [3.512, 7.328, 22.794], [8.759, 4.566, 24.552], [7.311, 2.993, 19.161], [7.016, 7.326, 22.785], [3.614, 6.934, 16.6], [5.343, 7.302, 19.309], [3.577, 8.396, 19.009], [1.766, 1.754, 24.6], [3.514, 0.608, 24.175], [5.473, 2.068, 18.834], [8.758, 7.01, 24.611], [7.02, 0.644, 18.602], [0.155, 8.655, 18.87], [1.791, 3.342, 20.928], [3.518, 9.852, 22.593], [7.012, 5.86, 24.18], [8.76, 3.196, 23.079], [1.741, 0.62, 20.814], [9.967, 8.014, 15.892], [3.583, 5.925, 18.53], [2.388, 6.277, 15.061], [7.01, 0.611, 24.179], [8.761, 8.446, 23.076], [5.088, 0.598, 20.249], [1.759, 4.562, 24.552], [8.766, 9.819, 24.544], [5.309, 3.312, 20.796], [8.845, 1.658, 18.538], [1.761, 8.444, 23.076], [10.482, 6.072, 19.211], [3.46, 2.955, 19.0], [2.999, 1.618, 15.626], [5.259, 1.759, 24.606], [5.261, 3.198, 23.078], [5.264, 8.444, 23.077], [1.755, 7.005, 24.606], [7.012, 9.856, 22.595], [0.007, 5.858, 24.182], [7.058, 9.962, 20.421], [1.7, 8.572, 20.9], [1.762, 3.196, 23.076], [3.509, 5.858, 24.183], [8.773, 4.018, 21.008], [8.76, 1.759, 24.606], [7.013, 4.604, 22.597], [10.414, 9.937, 20.499], [6.743, 5.677, 18.718], [8.757, 2.434, 16.525], [4.762, 5.514, 15.664], [0.175, 0.634, 18.667], [2.81, 0.352, 18.542], [5.581, 7.324, 17.175], [6.179, 5.177, 16.848], [0.617, 6.468, 15.578], [3.988, 4.773, 12.331], [3.787, 8.938, 16.048], [7.718, 4.908, 15.819], [3.013, 3.055, 13.268], [1.909, 1.963, 14.146], [3.271, 0.076, 16.732], [6.07, 4.298, 12.221], [1.616, 7.3, 17.18], [10.419, 9.391, 17.138], [6.636, 9.596, 16.926], [10.374, 4.895, 16.174], [10.46, 3.09, 19.053], [5.011, 0.69, 17.172], [0.341, 2.837, 14.567], [5.204, 5.845, 20.71], [5.26, 8.655, 20.97], [9.122, 3.647, 15.269], [2.263, 4.584, 11.082], [8.831, 10.302, 17.155]]}, "structure_after_r2SCAN": {"cell_angstrom": [10.5, 10.5, 30.0], "elements": "Si O O O O Si Si O O O Si O Si O O Si Si O Si Si O O O O O O O Si O O Si O O O O O O O Si O Si Si O O Si O Si O O O O Si O O O O Si O O O Si O O Si O O Si O O Si Si Si O Hf Hf O O O O O O O O Hf O Hf O O O O O Hf O Hf O Hf O O O O O Hf Hf O O Hf Hf O O O O O Hf Hf O O O O Hf Hf O O O O Hf Hf O O O O Hf Hf O O Hf Hf O Hf Hf O O O Hf O O O O O O Nb Nb Y O O O Nb Nb O O Nb Y O O O O O O Nb O O", "tags": "00000101101101110010101010110010110000110110010101101101111000011010010022122212111111222121212112212111221211122211112212211211122222211221221111111111111111111111111111", "positions_angstrom": [[2.89, 8.423, 5.964], [7.888, 6.806, 6.312], [8.286, 2.009, 7.291], [9.665, 8.575, 5.816], [4.387, 8.602, 5.389], [8.067, 9.882, 13.476], [6.776, 9.222, 8.846], [4.092, 3.116, 10.097], [8.42, 3.072, 13.282], [8.072, 8.752, 7.982], [0.296, 9.704, 12.414], [10.574, 5.97, 10.718], [1.938, 3.24, 7.031], [7.366, 10.489, 9.608], [6.104, 7.125, 12.348], [9.049, 5.711, 10.145], [1.843, 8.073, 8.505], [3.144, 2.26, 6.552], [7.732, 7.016, 12.394], [1.388, 6.0, 6.506], [6.349, 2.011, 10.665], [4.971, 0.527, 5.799], [1.756, -0.254, 12.935], [1.742, 9.541, 5.607], [8.104, 5.641, 13.118], [8.966, 5.626, 8.501], [8.265, 6.979, 10.846], [7.683, 4.233, 12.357], [0.643, 9.047, 7.964], [0.4, 2.81, 6.727], [10.494, 1.29, 10.368], [2.182, 4.626, 6.268], [0.141, 8.106, 12.322], [8.42, 4.394, 10.871], [7.006, 9.18, 5.554], [5.868, 2.868, 6.243], [1.496, 6.551, 8.038], [10.315, 5.756, 6.208], [3.055, 7.616, 11.131], [6.196, 8.157, 9.868], [8.16, 8.385, 6.388], [7.555, 0.965, 10.875], [7.333, 0.081, 12.202], [10.125, 0.452, 6.336], [8.85, 5.644, 6.877], [9.009, 1.699, 10.917], [0.329, 9.528, 6.426], [2.042, 8.223, 10.067], [4.987, 1.571, 8.303], [9.66, -0.189, 13.412], [0.172, 10.278, 10.913], [9.874, 1.693, 7.308], [1.357, 2.129, 10.736], [4.154, 8.743, 11.578], [2.157, 7.042, 5.529], [4.223, 6.549, 10.634], [5.328, 7.697, 11.088], [2.262, 6.847, 12.271], [8.176, 8.263, 13.262], [5.635, 9.435, 7.719], [4.702, 1.822, 6.71], [6.578, 3.609, 8.605], [3.113, 8.473, 7.581], [0.645, 6.575, 12.112], [7.267, 10.111, 14.808], [1.97, 3.516, 8.616], [2.424, 3.324, 10.176], [10.328, 1.296, 8.793], [8.047, 4.34, 6.413], [5.501, 2.631, 9.438], [7.188, 3.207, 7.135], [5.518, 9.542, 6.106], [3.844, 1.334, 22.374], [0.343, -0.137, 23.767], [1.985, 6.457, 18.9], [7.339, 1.333, 22.378], [5.588, 3.821, 24.144], [5.594, 6.262, 24.194], [2.339, 5.066, 20.272], [5.595, 9.07, 24.14], [5.881, 2.902, 16.954], [0.318, 5.691, 13.422], [9.079, 8.058, 20.581], [1.993, 1.236, 18.964], [9.114, 0.02, 19.982], [0.448, 3.866, 20.028], [0.34, 3.861, 22.187], [0.338, 6.584, 22.381], [0.348, 9.112, 22.182], [1.623, 9.419, 15.879], [2.096, 9.067, 24.138], [3.788, 9.148, 20.038], [3.84, 3.862, 22.188], [3.914, 3.878, 19.931], [0.341, 1.336, 22.38], [7.262, 3.814, 20.024], [7.172, 7.93, 18.578], [3.841, 6.582, 22.384], [9.089, 3.821, 24.142], [7.651, 2.305, 18.727], [7.346, 6.58, 22.375], [3.982, 6.261, 16.196], [5.677, 6.581, 18.941], [3.903, 7.655, 18.604], [2.095, 1.009, 24.19], [3.844, -0.137, 23.765], [5.78, 1.396, 18.446], [9.087, 6.265, 24.202], [7.307, -0.036, 18.212], [0.475, 7.915, 18.486], [2.114, 2.613, 20.514], [3.847, 9.107, 22.183], [7.342, 5.114, 23.771], [9.09, 2.451, 22.669], [2.049, -0.104, 20.411], [10.241, 7.242, 15.633], [3.988, 5.186, 18.1], [2.766, 5.547, 14.611], [7.34, -0.135, 23.769], [9.091, 7.701, 22.666], [5.384, -0.124, 19.837], [2.089, 3.817, 24.142], [9.095, 9.074, 24.134], [5.649, 2.584, 20.369], [9.152, 0.954, 18.11], [2.091, 7.698, 22.666], [10.821, 5.337, 18.799], [3.768, 2.221, 18.602], [3.106, 0.989, 15.327], [5.589, 1.014, 24.197], [5.59, 2.453, 22.669], [5.594, 7.699, 22.668], [2.085, 6.259, 24.196], [7.342, 9.11, 22.186], [0.336, 5.113, 23.772], [7.375, 9.254, 20.022], [2.028, 7.837, 20.49], [2.092, 2.451, 22.667], [3.838, 5.112, 23.774], [9.107, 3.286, 20.596], [9.089, 1.014, 24.196], [7.342, 3.858, 22.187], [10.726, 9.208, 20.099], [7.097, 5.011, 18.362], [9.106, 1.757, 16.114], [5.154, 4.903, 15.175], [0.485, -0.099, 18.227], [3.08, -0.418, 18.139], [5.927, 6.608, 16.802], [6.508, 4.533, 16.5], [0.953, 5.787, 15.233], [4.031, 4.606, 12.689], [4.211, 8.281, 15.669], [8.131, 4.323, 15.636], [3.378, 2.523, 13.005], [2.192, 1.423, 13.752], [3.544, -0.604, 16.328], [6.098, 4.177, 12.292], [1.999, 6.56, 16.772], [10.696, 8.692, 16.786], [6.848, 8.999, 16.565], [10.76, 4.205, 15.822], [10.781, 2.354, 18.648], [5.229, 0.085, 16.834], [0.622, 2.325, 14.08], [5.53, 5.114, 20.334], [5.579, 7.93, 20.568], [9.428, 3.043, 14.917], [2.363, 4.466, 11.27], [9.1, 9.584, 16.773]]}, "run_times": ["melt and quench of 2 cells with the learned potential PET-MAD, 64 runs (170 atoms): 3,307 to 7,091 s each on 4 vCPUs (AMD EPYC, Intel Xeon).", "r²SCAN relaxation, 127 runs (170 atoms): 112 to 1,051 s each on 16 vCPUs (AMD EPYC, Intel Xeon).", "HSE06 single point, 4 runs (170 atoms): 429 to 949 s each on 16 vCPUs (AMD EPYC, Intel Xeon)."]}